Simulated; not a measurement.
{"what": "Modifying a surface, as before an etch: O replaced by 2 F, on fluorinated rutile GeO₂(110), with 5.6 terminal F and 5.6 bridging F per nm²", "coverage": "6 exchanges in the cell, which is 5.6 per nm², or 1 for each (1×1) cell of the unreconstructed face", "series": "The coverage changes, through 1, 2, 3, 4 and 6 in the cell.", "method": "Plane-wave PAW DFT in our DFT code, with a smooth cutoff centred on 570 eV, a Γ-centred 2×2 mesh, a dipole correction, and Gaussian smearing of 0.02 eV, extrapolated to zero. Slabs and gases were relaxed in r²SCAN+rVV10. RPBE, rev-vdW-DF2 and HSE06 are single points on the r²SCAN+rVV10 structures and lattice, and of those only rev-vdW-DF2 has dispersion. The cell keeps the untreated lattice, so a modified layer can be strained. Energies have no zero-point, thermal or spin–orbit terms, and none is a barrier. Each slab's energy had a search for lower electronic states, spin-polarised ones included (a lighter one in HSE06). Each gas is the lowest of a few shapes, in each functional's own lowest spin, which needn't be the measured ground state.", "starting_surface": "F₂₄Ge₄₈O₈₄, over 107.1 Å². The slab was cut from the bulk crystal, with 4 trilayers, of which the lowest 2 are held. Some of the top layer's O were each exchanged for two F, at places that were sought with the learned potential PET-MAD and ranked in r²SCAN+rVV10. Its back has the same ending, which is held too. Binding on this face changes with the number of layers. On the bare slab, split water is bound about 0.1 eV (7%) more weakly than with five or six.", "search": "Basin hopping with short anneals, on the learned potentials PET-MAD-XS and PET-MAD-S (1.6), which have no spin, tried 17,501 structures, with the added atoms on the surface, in its bonds and beneath it. From the lowest, 400 more were tried on another learned potential. The lowest structures at a lower coverage (repeated at other sites) were also tried here, first on a learned potential. The structure shown was missed by this coverage's own search, and made by repeating a lower coverage's changes at other sites. The surface's own atoms could move, but none was added or lost beyond the exchange, which fixes only the net composition. A structure didn't count if a molecule had come off, if two like added atoms had bonded, if one lay among the held atoms, or if it stood over 6 Å above the starting top. DFT calculated 23 of them and relaxed 15, with PET-MAD-S choosing the optimiser's steps. The lowest in this cell needn't be the real surface's form, nor one that it can reach.", "known_errors": "This surface's values haven't been checked against measurements. On elemental metals, r²SCAN+rVV10 overbound 14 measured adatoms by a mean 12% of their bonds (0.41 eV), and RPBE erred by 5%. Against nine measured enthalpies of reactions among main-group gases, the bare electronic energies were off by a mean 2% (0.16 eV) in r²SCAN+rVV10, 8% in RPBE, 5% in rev-vdW-DF2 and 2% in HSE06. Against four of tungsten's fluorides, which also lack spin–orbit coupling, r²SCAN+rVV10 overbound by a mean 7% (0.9 eV). Removal energies haven't been checked against measurements, and aren't etch rates. They can jump by several eV between coverages, with how well the hole heals. Of about 1,600 whose remaining atoms another calculation also reached, a fifth were over 10% lower with the rest in its lowest known form. RPBE's removal energies can be far below the others'. In one test each on Si, TiN and HfO₂, relaxing the slabs in RPBE at its own volume raised them by 1, 5 and 19% (up to 0.65 eV), which closed under a fifth of that difference. A second search, twice as hard and from another seed, ended over 0.05 eV a cell above or below the first in 3 of 78 plain overlayers, and in 33 of 76 rebuilt layers. Those 33 differed by a median 3% of the mean reaction energy (0.04 eV), and four by over 10%. On the same structures and one k-point, VASP differed from our DFT code by a mean 0.7% in both 173 reaction energies (0.01 eV) and 100 removal energies (0.03 eV). Lower structures can still have been missed. A rebuilt layer's shift of levels depends on the structure that its search ended in, which all the methods share. In 76 such layers a second search moved it by a mean 22% (0.24 eV) in r²SCAN+rVV10, and by up to 2 eV, with a change of sign. It moved 78 plain overlayers' shifts by a mean 4%, and seven of those by 0.05 to 0.5 eV.", "lowest_structure_in_r²SCAN+rVV10": "Back bonds broken in the cell, besides those of the atoms that were exchanged: 7 (5 of them to the starting surface's bridging OH, NHₓ or F). Added atoms that lie beneath a neighbour: 2. Atoms other than H, N, O, S and halogens that lie over 1.2 Å from the starting places that they best match: 2 Ge (up to 5.3 Å; 2 lifted by over 1.5 Å, and at most 3.1). New bonds among the surface's own atoms: 2 Ge–F and 1 Ge–O.", "reaction_energies_eV (negative is downhill)": [{"reaction": "O(surface) + 2 HF(g) → 2 F(surface) + H₂O(g)", "mean_from_the_starting_surface": {"r²SCAN+rVV10": -0.44, "RPBE": -0.39, "rev-vdW-DF2": -0.33, "HSE06": -0.33}, "methods_on_its_sign": "they agree", "mean_from_4_to_6_in_the_cell": {"RPBE": -0.57, "rev-vdW-DF2": -0.53, "HSE06": -0.5}}, {"reaction": "O(surface) + F₂(g) → 2 F(surface) + 1/2 O₂(g)", "mean_from_the_starting_surface": {"r²SCAN+rVV10": -3.58, "RPBE": -3.43, "rev-vdW-DF2": -3.33, "HSE06": -3.53}, "methods_on_its_sign": "they agree"}], "taking_off_an_atom": {"about": "The energy to take one atom of the surface into the gas, alone or with ligands from within 5 Å. PET-MAD-S ranked up to 12 unlike atoms that have enough within that reach, mostly with only their own and the nearest others, and DFT relaxed what the easiest of those left behind. That had no further search, so each value is an upper bound on its reaction's energy in this cell. A lone atom was taken from a modified site. Bonds and moves are net changes, since a like atom can drop into the hole. Only these products were tried.", "from_this_surface": [{"leaves_as": "GeF₄(g)", "its_unpaired_electrons_in_r²SCAN+rVV10": 0, "energy_eV": {"r²SCAN+rVV10": 1.72, "RPBE": 0.28, "rev-vdW-DF2": 1.3, "HSE06": 0.97}, "methods_on_the_sign": "they agree", "bonds_cut": {"Ge–F": 1, "Ge–O": 1}, "its_ligands": "It had 3 of its 4 ligands, and took 1 from other atoms.", "atoms_tried": 8, "largest_move_of_the_rest_Å": 0.23, "with_the_rest_in_its_lowest_known_form": {"about": "Another calculation reached a lower structure of the remaining atoms, by taking GeF₄ off the surface with O replaced by 2 F (6 in the cell), in another structure of that surface. Getting there from this one may take several hops, which weren't calculated.", "energy_eV": {"r²SCAN+rVV10": 1.27, "RPBE": -0.43, "rev-vdW-DF2": 0.77, "HSE06": 0.44}}}]}, "the_modified_layer": {"about": "All in r²SCAN+rVV10, as means over each group. For the surface's own atoms, two numbers are the values before and after the modification. Bonds are judged by distance. A back bond joins two of the starting surface's atoms, other than H and terminal groups, and counts as broken once it's 25% longer or another atom has gone into it. ICOHP (more negative for a stronger covalent bond, and not a bond energy) and the bond order ICOBI come from our DFT code's own, still provisional projection, and compare only between bonds of the same elements. Bader's charges are left out where their basins are in doubt. Löwdin's depend on the projection, and show only trends. The starting surface already has atoms like the added ones, so which count as added, here and in the structure, goes only by matching their places, and differs from the net change. That also counts any contact that has only slipped across our limit for a bond, with hardly a move.", "added_atoms": [{"atoms": "6 F, bonded to 1 Ge", "height_over_those_Å": 0.54, "Bader_charge_e": -0.67, "Löwdin_charge_e": -0.43, "F–Ge": {"length_Å": 1.683, "ICOHP_eV": -8.18, "ICOBI": 0.74}}, {"atoms": "4 F, bonded to 2 Ge", "height_over_those_Å": -0.14, "Bader_charge_e": -0.72, "Löwdin_charge_e": -0.4, "F–Ge": {"length_Å": 1.901, "range_Å": [1.87, 1.93], "ICOHP_eV": -4.58, "ICOBI": 0.37}}, {"atoms": "2 F, bonded to 2 Ge, with at least one of those over 0.6 Å above it", "height_over_those_Å": 0.19, "Bader_charge_e": -0.75, "Löwdin_charge_e": -0.44, "F–Ge": {"length_Å": 1.941, "range_Å": [1.88, 2.0], "ICOHP_eV": -4.34, "ICOBI": 0.35}}], "net_change_in_the_count_of_F_atoms, by_their_bonds_to_atoms_other_than_H": {"F with 1": 9, "F with 2": 3}, "lowest_and_highest_added_atom_over_the_starting_top_Å": [-3.12, 2.05], "mean_distance_to_the_nearest_like_added_atom_Å": {"F": 2.72}, "the_surface's_atoms": [{"atoms": "6 Ge, bonded to 1 F of the added atoms", "rise_Å": -0.03, "Bader_charge_e": [2.63, 2.65], "change_of_Löwdin_charge_e": 0.04, "back_bonds_an_atom": {"before": 5.3, "kept": 4.3, "lost_in_the_exchange": 1.0}, "kept_back_bonds": {"to": "O", "length_Å": [1.904, 1.89], "ICOHP_eV": [-5.52, -5.69], "ICOBI": [0.505, 0.521]}}, {"atoms": "3 Ge, bonded to 2 F of the added atoms", "rise_Å": 0.07, "Bader_charge_e": [2.64, 2.7], "change_of_Löwdin_charge_e": 0.09, "back_bonds_an_atom": {"before": 5.3, "kept": 3.3, "lost_in_the_exchange": 2.0}, "kept_back_bonds": {"to": "F, O", "length_Å": [1.912, 1.858], "ICOHP_eV": [-5.3, -6.17], "ICOBI": [0.481, 0.557]}}, {"atoms": "2 lifted Ge, bonded to 3 F of the added atoms", "rise_Å": 3.12, "Bader_charge_e": [2.65, 2.69], "change_of_Löwdin_charge_e": 0.26, "back_bonds_an_atom": {"before": 6.0, "kept": 1.0, "broken": 2.0, "lost_in_the_exchange": 3.0}, "kept_back_bonds": {"to": "O", "length_Å": [1.837, 1.773], "ICOHP_eV": [-6.32, -7.38], "ICOBI": [0.57, 0.7]}}], "broken_back_bonds_in_the_cell": 7}, "levels_eV": {"about": "The edges are the highest filled and lowest empty levels on the mesh, from the vacuum over the top face. The whole slab's are often states of its untreated back, so the upper half's take only levels with a third or more of their weight above about the starting slab's middle, and can jump by 1 eV or more as a level crosses that share. They are a thin slab's, which may be surface states, and aren't the bulk's ionisation energy or electron affinity.", "edges": {"r²SCAN+rVV10": {"before": {"whole_slab": [-9.72, -6.94], "upper_half": [-9.72, -6.94]}, "after": {"whole_slab": [-10.05, -7.2], "upper_half": [-10.05, -7.2]}}, "HSE06": {"before": {"whole_slab": [-10.74, -6.68], "upper_half": [-10.74, -6.68]}, "after": {"whole_slab": [-11.08, -6.96], "upper_half": [-11.08, -6.96]}}}, "rise_of_the_vacuum_level_over_the_held_atoms'_potential": {"r²SCAN+rVV10": 0.34, "RPBE": 0.31, "rev-vdW-DF2": 0.28, "HSE06": 0.37}}, "other_structures": {"others_that_r²SCAN+rVV10_relaxed_to_within_0.01_to_0.2_eV_a_cell": 3, "some_with_other_sites_or_bonds (which needn't be the next lowest)": [{"r²SCAN+rVV10_energy_above_this_one_eV_a_cell": 0.17, "added_atoms": "6 F bonded to 1 Ge; 4 F bonded to 2 Ge, with at least one of those over 0.6 Å above it; 2 F bonded to 2 Ge. Broken bonds of the surface's own: 6."}, {"r²SCAN+rVV10_energy_above_this_one_eV_a_cell": 0.2, "added_atoms": "4 F bonded to 1 Ge; 4 F bonded to 2 Ge, with at least one of those over 0.6 Å above it; 3 F bonded to 2 Ge; 1 F bonded to 1 Ge, with at least one of those over 0.6 Å above it. Broken bonds of the surface's own: 7. New ones: 1."}]}, "structure": {"about": "Relaxed in r²SCAN+rVV10, in Cartesian Å, and without its 78 deepest atoms.", "cell": [[10.619, 0.0, 0.0], [3.333, 10.083, 0.0], [0.0, 0.0, 32.0]], "added": ["F 6.20 5.91 17.04", "F 1.69 2.64 16.94", "F 6.46 3.22 16.67", "F 5.27 10.00 16.59", "F 8.69 4.90 16.57", "F 4.19 1.58 16.49", "F 7.03 7.43 13.09", "F 3.28 7.70 13.09", "F 8.36 0.70 13.08", "F 9.25 4.34 13.07", "F 9.38 6.78 11.88", "F 11.54 8.34 11.88"], "others": ["Ge 7.05 4.73 16.19", "Ge 2.55 1.42 16.17", "F 2.86 5.93 14.94", "F 7.42 9.23 14.93", "F 5.16 7.56 14.93", "F 6.56 0.82 14.93", "F 8.78 2.56 14.93", "F 11.05 4.20 14.93", "O 6.83 4.96 14.48", "F 0.16 0.14 14.44", "F 9.36 6.77 14.40", "F 11.56 8.36 14.40", "O 2.37 1.69 14.39", "F 4.59 3.33 14.37", "Ge 10.46 7.56 13.37", "Ge 5.86 4.24 13.23", "Ge 5.15 7.56 13.23", "Ge 2.82 5.85 13.23", "Ge 6.44 0.84 13.23", "Ge 11.16 4.19 13.23", "Ge 8.80 2.52 13.22", "Ge 1.14 0.82 13.22", "Ge 7.48 9.28 13.21", "O 2.40 4.03 13.14", "O 4.59 1.01 13.13", "O 9.35 9.08 13.10", "O 10.66 2.36 13.10", "O 11.56 6.04 13.09", "O 6.93 2.67 13.09", "O 4.72 5.74 13.09", "O 5.58 9.38 13.09", "Ge 3.48 2.51 13.08", "O 4.68 3.38 11.97", "O 2.29 1.66 11.95", "F 6.93 5.01 11.89", "F 0.05 0.04 11.89", "O 5.16 7.56 11.30", "O 8.80 2.52 11.30", "O 2.83 5.89 11.29", "O 6.49 0.83 11.29", "O 11.11 4.21 11.29", "O 7.48 9.23 11.29", "Ge 3.99 6.72 10.11", "Ge 7.63 1.68 10.10", "Ge 9.96 3.36 10.10", "Ge 6.31 8.40 10.10", "Ge 12.28 5.05 10.10", "Ge 8.65 10.08 10.10", "O 2.87 8.27 10.07", "O 7.44 6.85 10.07", "O 8.84 4.91 10.07", "O 8.76 0.13 10.07", "O 4.20 1.54 10.06", "O 2.78 3.50 10.06", "Ge 4.66 3.37 10.04", "O 6.53 3.23 10.04", "O 5.12 5.18 10.04", "O 5.19 9.94 10.03", "O 11.07 1.81 10.03", "Ge 2.32 1.68 10.03", "O 11.17 6.58 10.01", "O 9.76 8.54 10.01", "Ge 11.62 8.40 10.00", "Ge 9.31 6.73 10.00", "Ge 13.95 10.08 9.97", "Ge 6.98 5.04 9.96", "O 5.15 7.56 8.88", "O 8.80 2.52 8.88", "O 2.83 5.88 8.88", "O 11.12 4.20 8.88", "O 7.48 9.24 8.88", "O 6.48 0.84 8.88"]}, "run_times": ["r²SCAN+rVV10 relaxation of the starting surface in our DFT code, with other functionals' single points (156 atoms): 746 s on 16 vCPUs (AMD EPYC).", "r²SCAN+rVV10 relaxations of a gas in our DFT code, with other functionals' single points, 5 runs (2 to 5 atoms): 71 to 1,851 s each on 8 vCPUs (AMD EPYC).", "relaxations with the treatment undone, on the learned potential PET-MAD-S (1.6): 140 s on 16 vCPUs (AMD EPYC 9755).", "HSE06 single points in our DFT code, from r²SCAN+rVV10's states, 2 runs (156 to 162 atoms): 59 to 80 s each on one H100.", "basin hopping on the learned potentials PET-MAD-XS and PET-MAD-S (1.6), 2 runs (162 atoms): 6,496 to 7,209 s each on 16 vCPUs (AMD EPYC).", "random changes to structures, with no calculation, 2 runs: 10 s each on 4 vCPUs (Intel Xeon).", "relaxations with a learned potential, and not DFT, 4 runs (162 atoms): 3 to 44 s each on one shared H100.", "r²SCAN+rVV10 relaxations of a coverage's candidates in our DFT code, with other functionals' single points, 3 runs (162 atoms): 1,500 to 4,203 s each on 16 vCPUs (AMD EPYC 9755, Intel Xeon, Intel Xeon 6975P-C).", "r²SCAN+rVV10 relaxations of the surfaces that products leave behind, in our DFT code, with other functionals' single points (157 atoms): 1,709 s on 16 vCPUs (Intel Xeon Platinum 8375C)."]}